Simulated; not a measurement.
{"formula": "KNa2BiI6", "space_group": "C2", "property": "electric field gradients and quadrupole couplings", "method": {"name": "r²SCAN+rVV10", "program": "dft", "known_error": "In our tests on 74 crystals, 83 quadrupole couplings of various elements lay typically 10% from the measured ones, and within 25% four times in five, though small ones can be far off."}, "notes": ["The gradients are for atoms at rest. Vzz is the tensor's principal value of largest size. A coupling is the size of eQVzz/h, for the isotope's tabulated quadrupole moment Q (Stone, IAEA, INDC(NDS)-0833, 2021, and for Bi arXiv:2503.19488). A site's number counts its element's sites in the structure's order. The gradients are calculated with harder PAW data than usual, which can change the gradients at elements other than Bi by about a tenth.", "Spin–orbit coupling is left out, which can move the gradients at and beside Bi and I. In our tests it moved some heavy elements' by next to nothing, and Bi's in Bi₂Se₃ by over half.", "The remaining notes are on the crystal's structure and ground state.", "Without spin–orbit coupling, the gap in r²SCAN+rVV10 of a compound of Pb, Bi or Po can be far wider than the real one, as it is in PbTe and Bi₂Te₃.", "With spin–orbit coupling a gap in r²SCAN+rVV10 is usually too narrow, so it needn't be nearer the real one than the gap without."], "values": {"sites": {"K": {"Vzz_1e21_V_per_m2": 0.68, "asymmetry": 0.06, "isotope": "39K", "quadrupole_coupling_size_MHz": 0.986, "highest_NQR_line_MHz": 0.493}, "Na1": {"Vzz_1e21_V_per_m2": -0.098, "asymmetry": 0.07, "isotope": "23Na", "quadrupole_coupling_size_MHz": 0.247, "highest_NQR_line_MHz": 0.124}, "Na2": {"Vzz_1e21_V_per_m2": -0.41, "asymmetry": 0.53, "isotope": "23Na", "quadrupole_coupling_size_MHz": 1.04, "highest_NQR_line_MHz": 0.543}, "Bi": {"Vzz_1e21_V_per_m2": -6.11, "asymmetry": 0.08, "Vzz_axis": "towards a neighbouring I", "isotope": "209Bi", "quadrupole_coupling_size_MHz": 62.3, "highest_NQR_line_MHz": 10.4}, "I1": {"Vzz_1e21_V_per_m2": 34.2, "asymmetry": 0.24, "isotope": "127I", "quadrupole_coupling_size_MHz": 569, "highest_NQR_line_MHz": 169}, "I2": {"Vzz_1e21_V_per_m2": 32.6, "asymmetry": 0.37, "isotope": "127I", "quadrupole_coupling_size_MHz": 542, "highest_NQR_line_MHz": 158}, "I3": {"Vzz_1e21_V_per_m2": 37.2, "asymmetry": 0.07, "isotope": "127I", "quadrupole_coupling_size_MHz": 619, "highest_NQR_line_MHz": 186}}}, "structure": {"cell": {"a": 8.169, "b": 13.625, "c": 7.747, "beta": 111.04}, "sites": [["K", "2a", 0, 0, 0], ["Na", "2a", 0, 0.6687, 0], ["Na", "2b", 0, 0.4984, 0.5], ["Bi", "2a", 0, 0.331, 0], ["I", "4c", 0.2273, 0.494, 0.2515], ["I", "4c", 0.2206, 0.3227, 0.7484], ["I", "4c", 0.2336, 0.681, 0.7439]], "relaxed_in": "r²SCAN+rVV10", "starting_structure": "a calculated one, made by putting other elements into a structure from the Materials Project or the Crystallography Open Database and relaxing it with the learned potential PET-OMat"}, "ground_state": {"method": "r²SCAN+rVV10", "program": "dft", "energy_above_hull_meV_per_atom": 26, "magnetic_order": "none"}, "notes_on_the_results": {"notes": ["By Löwdin's projections, Bi's p orbital along the axis of Vzz holds 0.78 electrons, and the two across it 0.76 each on average. These counts move charge from anions to cations, so they compare only between sites with like neighbours, and to about 0.03 electron. In our tests an imbalance of under 0.2 electron followed the gradient poorly."]}, "run_times": {"this_property": ["r²SCAN+rVV10 single point with electric field gradients (10 atoms, 96 k-points, 800 eV cutoff): 42 s on 16 vCPUs (Intel Xeon).", "r²SCAN+rVV10 single point (10 atoms, 96 k-points): 23 s on 16 vCPUs (Intel Xeon).", "Together these used 17 vCPU-minutes."]}}